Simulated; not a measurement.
{"material": "amorphous SiO₂/largely crystalline HfO₂ with an oxide layer of 75% Na and 25% Tb", "family": "dipole layers between amorphous silica and largely crystalline hafnia", "design": {"dopant": "Na", "codopant": "Tb", "share": 25}, "added_cations_1e14_per_cm2": {"Na": 5.44, "Tb": 1.81}, "method": "Learned potentials made this structure. NEP89 quenched the two films, and PET-MAD relaxed them, and then, with every mass set to 25 u, melted the middle of the stack at 5000 K, held it at 3200 K for 4.5 ps, cooled it to 1400 K in 9 ps and then to 100 K, and relaxed it. r²SCAN in our DFT code at 500 eV (PAW, Γ point, dipole correction) then relaxed it for up to 12 steps, towards 0.12 eV/Å. Atoms tagged 0 stayed where the potentials put them, and those tagged 2 moved as one body. The undoped stacks' and crystalline oxides' values were calculated beforehand in our DFT code, with the same PAW files. A threshold shift is the vacuum step of a blank, which is the same stack with a layer of HfO₂, less this stack's. The learned potential is poor for open 4f shells, so it melted Y in place of Tb, and only the DFT relaxation tells the two apart. There Tb is trivalent, with its 4f electrons held in the core, so their levels are left out of the gap.", "check_against_measurements": "This method missed its check: for six elements, differences between mean shifts were 0.32 V off, where 0.25 was allowed and predicting no change gives 0.44. That supports a large change's direction, and not its size. The other quantities are unchecked. No measured shift was compared for Na. No measured shift was compared for Tb.", "limits": "There is no silicon channel, gate metal or fixed charge, and the layer was put at the interface by hand. The potentials have no explicit long-range electrostatics. PET-MAD's energies favour large dipoles more than r²SCAN's do, so it probably exaggerates differences between layers. The slab's free faces can set its gap. The melt's height is fixed by an assumed volume for each oxide, which the added thickness mostly repeats.", "note": "This is one small glass. Its step scatters from glass to glass by 0.6 to 1.2 V, depending on the layer, so only the mean of many is a prediction. A state's shares are as our DFT code divides it among the atoms, and another division would give other shares.", "caution": "Some of these results are doubtful; see the notes after them.", "zero_of_the_shifts": "The blank only adds HfO₂ to HfO₂, which should shift nothing, yet its vacuum step lies 0.26 ± 0.05 V from that of the stack with no layer, for an unknown cause. So the zero of these shifts is unsure by about that much, and those from the blank were mostly more negative than the measured ones.", "threshold_shift_of_all_cells_V": {"mean": -1.317, "standard_error": 0.083, "cells": 126, "mean_from_the_stack_with_no_layer": -1.059}, "r2SCAN": {"vacuum_step_hafnia_less_silica_eV": 1.305, "slab_gap_eV": 2.733, "highest_filled_state_shares": {"O": 0.96, "Si": 0.0, "Hf": 0.04, "Na": 0.0, "Tb": 0.0}, "lowest_empty_state_shares": {"O": 0.68, "Si": 0.29, "Hf": 0.0, "Na": 0.03, "Tb": 0.0}, "threshold_shift_V": -2.273, "largest_force_left_eV_per_angstrom": 0.053, "dopants": {"Na": {"effective_coordination_number": 3.93, "oxygen_bond_angstrom": 2.319, "share_of_its_oxygens_on_Si": 0.78, "share_of_its_oxygens_on_Hf": 0.3}, "Tb": {"effective_coordination_number": 5.29, "oxygen_bond_angstrom": 2.257, "share_of_its_oxygens_on_Si": 0.36, "share_of_its_oxygens_on_Hf": 0.64}}, "Si_O_Si_bridges": 44, "oxygens_on_one_Si": 8, "O_O_bonds": 0}, "structure_from_the_learned_potentials": {"cell_angstrom": [10.5, 10.5, 29.0], "elements": "O O O Si O O Si O O Si Si Si O O Si Si O Si O Si O Si Si Si O O Si O Si O O O Si Si O O Si O O Si O O Si O O O O O O O O O O Si O Si Si O O Si O O O O O O O O Si O O O O Hf Hf O O O O O O O O Hf Hf O O Hf O O O Hf O O O O Hf Hf O O O O Hf O Hf O O O Hf O Hf Hf O O O O O Hf Hf Hf O O O Hf Hf O O Hf O Hf O O O Hf O Hf O O O O Hf O Hf O O O Na Na Na Tb O Na O O O Na Na Tb", "tags": "01101111001111000100001000001101110101111011110100001100111001111000101021211221222121121211111111222211122221221211122112212211122222112112221111111111111111", "positions_angstrom": [[9.99, 1.163, 5.673], [7.791, 3.389, 9.977], [5.455, 8.262, 13.581], [6.334, 0.602, 7.463], [10.293, 8.455, 9.652], [8.09, 3.612, 12.513], [9.085, 6.582, 14.652], [10.484, 9.416, 12.148], [8.33, 4.993, 8.166], [7.31, 4.896, 9.43], [0.283, 1.734, 9.521], [4.497, 8.676, 10.254], [8.176, 9.322, 10.907], [0.119, 3.024, 10.472], [10.016, 8.405, 8.054], [2.273, 7.023, 7.283], [2.165, 5.665, 6.385], [8.357, 5.181, 12.12], [5.89, 4.426, 8.75], [10.462, 2.546, 6.462], [2.137, 4.033, 8.455], [7.879, 7.685, 6.24], [4.286, 3.215, 11.228], [8.198, 4.75, 6.549], [9.816, 9.944, 7.553], [5.176, 10.099, 6.911], [4.969, 8.501, 7.133], [7.59, 0.715, 6.445], [7.263, 2.79, 11.362], [7.454, 5.772, 10.8], [8.616, 7.689, 7.678], [4.102, 1.768, 10.508], [0.545, 4.16, 11.504], [9.811, 9.586, 10.753], [2.608, 6.528, 8.808], [9.89, 5.268, 11.701], [9.007, 10.452, 6.228], [3.538, 3.214, 12.66], [3.908, 4.474, 10.305], [7.023, 10.356, 10.429], [2.205, 1.047, 12.138], [3.49, 7.952, 6.689], [4.13, 7.552, 13.072], [8.091, 6.213, 13.302], [9.81, 0.584, 10.095], [7.258, 1.183, 11.363], [8.546, 9.016, 5.476], [0.136, 6.325, 14.339], [6.987, 0.029, 8.828], [0.841, 7.789, 7.333], [8.214, 6.169, 5.706], [1.482, 3.083, 6.102], [5.687, 9.602, 10.877], [2.241, 2.36, 13.176], [6.249, 7.796, 6.395], [5.566, 3.624, 7.351], [2.604, 5.098, 9.587], [3.88, 6.11, 13.807], [1.782, 1.151, 9.53], [2.477, 4.132, 6.87], [10.492, 2.224, 8.045], [2.832, 4.047, 18.15], [2.689, 8.25, 13.362], [4.286, 7.466, 11.308], [5.802, 3.378, 11.699], [5.664, 2.043, 7.663], [4.088, 3.887, 6.722], [4.992, 8.235, 8.722], [2.841, 0.733, 10.657], [6.736, 4.058, 6.302], [1.598, 5.207, 10.839], [9.41, 3.754, 6.119], [3.414, 0.431, 21.51], [6.093, 7.44, 19.172], [2.002, 5.688, 21.995], [1.796, 5.701, 19.891], [2.216, 9.3, 19.945], [8.622, 2.189, 23.474], [8.624, 9.185, 23.476], [6.269, 4.272, 18.441], [0.886, 0.438, 21.709], [6.138, 3.94, 21.71], [0.564, 9.189, 23.521], [1.034, 3.922, 19.093], [9.918, 0.438, 23.102], [3.211, 6.653, 17.12], [2.402, 0.401, 18.038], [2.002, 9.188, 21.995], [1.012, 3.402, 12.847], [8.623, 5.69, 23.477], [4.7, 3.604, 16.29], [8.391, 0.187, 19.381], [8.738, 8.172, 14.882], [9.936, 9.36, 20.0], [10.133, 10.418, 17.817], [0.862, 7.654, 18.353], [3.867, 0.075, 19.353], [9.567, 1.751, 16.965], [8.666, 7.432, 21.517], [3.372, 9.186, 23.468], [8.666, 0.434, 21.518], [0.564, 2.189, 23.522], [9.918, 9.045, 16.371], [7.097, 9.176, 19.866], [2.719, 7.354, 19.043], [6.138, 0.44, 21.709], [3.413, 3.935, 21.512], [0.885, 3.938, 21.707], [4.666, 7.438, 23.096], [9.867, 5.175, 18.679], [7.254, 9.189, 22.002], [2.001, 2.189, 21.994], [9.643, 0.424, 15.432], [5.812, 2.188, 23.523], [7.69, 0.734, 17.537], [1.822, 2.132, 19.921], [9.805, 1.784, 19.223], [4.665, 0.437, 23.095], [9.918, 3.938, 23.101], [0.836, 0.356, 19.382], [4.526, 6.226, 19.41], [0.887, 7.437, 21.708], [6.139, 7.44, 21.711], [4.515, 5.116, 17.632], [4.666, 3.938, 23.096], [5.812, 5.688, 23.524], [0.744, 2.829, 17.253], [8.011, 5.248, 17.742], [7.651, 6.222, 19.654], [7.252, 2.189, 22.001], [3.371, 2.186, 23.465], [3.373, 5.689, 23.466], [0.566, 5.687, 23.521], [9.918, 7.437, 23.101], [4.733, 1.424, 18.159], [9.709, 7.372, 19.424], [3.415, 7.434, 21.51], [7.138, 1.838, 19.841], [6.201, 6.582, 17.358], [8.663, 3.936, 21.518], [7.253, 5.689, 22.003], [5.812, 9.19, 23.523], [6.502, 2.344, 18.06], [8.77, 7.872, 17.779], [3.22, 9.699, 10.302], [8.185, 3.256, 17.08], [5.061, 4.268, 14.167], [1.486, 10.065, 13.892], [6.423, 7.838, 15.507], [2.124, 6.925, 15.116], [2.334, 1.872, 14.664], [8.749, 10.092, 13.554], [8.451, 5.715, 15.838], [1.149, 8.725, 15.695], [4.503, 8.815, 18.825], [1.029, 7.383, 11.975], [6.86, 7.755, 12.024], [2.935, 2.273, 16.81]]}, "structure_after_r2SCAN": {"cell_angstrom": [10.5, 10.5, 29.0], "elements": "O O O Si O O Si O O Si Si Si O O Si Si O Si O Si O Si Si Si O O Si O Si O O O Si Si O O Si O O Si O O Si O O O O O O O O O O Si O Si Si O O Si O O O O O O O O Si O O O O Hf Hf O O O O O O O O Hf Hf O O Hf O O O Hf O O O O Hf Hf O O O O Hf O Hf O O O Hf O Hf Hf O O O O O Hf Hf Hf O O O Hf Hf O O Hf O Hf O O O Hf O Hf O O O O Hf O Hf O O O Na Na Na Tb O Na O O O Na Na Tb", "tags": "01101111001111000100001000001101110101111011110100001100111001111000101021211221222121121211111111222211122221221211122112212211122222112112221111111111111111", "positions_angstrom": [[9.99, 1.163, 5.673], [7.788, 3.386, 9.963], [5.295, 8.182, 13.625], [6.334, 0.602, 7.463], [10.276, 8.457, 9.646], [8.084, 3.632, 12.492], [8.814, 6.629, 14.662], [10.445, 9.42, 12.137], [8.33, 4.993, 8.166], [7.31, 4.896, 9.43], [0.27, 1.739, 9.526], [4.473, 8.678, 10.254], [8.15, 9.316, 10.887], [0.089, 3.04, 10.452], [10.016, 8.405, 8.054], [2.273, 7.023, 7.283], [2.165, 5.665, 6.385], [8.311, 5.212, 12.108], [5.89, 4.426, 8.75], [10.462, 2.546, 6.462], [2.137, 4.033, 8.455], [7.879, 7.685, 6.24], [4.271, 3.219, 11.242], [8.198, 4.75, 6.549], [9.816, 9.944, 7.553], [5.176, 10.099, 6.911], [4.969, 8.501, 7.133], [7.59, 0.715, 6.445], [7.256, 2.801, 11.358], [7.426, 5.791, 10.769], [8.616, 7.689, 7.678], [4.086, 1.788, 10.485], [0.493, 4.19, 11.481], [9.781, 9.591, 10.745], [2.608, 6.528, 8.808], [9.844, 5.304, 11.675], [9.007, 10.452, 6.228], [3.519, 3.187, 12.666], [3.884, 4.48, 10.319], [7.001, 10.358, 10.432], [2.148, 1.075, 12.071], [3.49, 7.952, 6.689], [3.97, 7.522, 13.058], [7.958, 6.265, 13.228], [9.792, 0.586, 10.078], [7.239, 1.193, 11.346], [8.546, 9.016, 5.476], [-0.147, 6.257, 14.411], [6.987, 0.029, 8.828], [0.841, 7.789, 7.333], [8.214, 6.169, 5.706], [1.482, 3.083, 6.102], [5.665, 9.607, 10.882], [2.179, 2.369, 13.133], [6.249, 7.796, 6.395], [5.566, 3.624, 7.351], [2.592, 5.102, 9.593], [3.614, 6.073, 13.711], [1.767, 1.16, 9.486], [2.477, 4.132, 6.87], [10.492, 2.224, 8.045], [2.291, 4.19, 18.038], [2.558, 8.293, 13.26], [4.234, 7.466, 11.28], [5.795, 3.388, 11.667], [5.664, 2.043, 7.663], [4.088, 3.887, 6.722], [4.992, 8.235, 8.722], [2.826, 0.752, 10.619], [6.736, 4.058, 6.302], [1.55, 5.221, 10.806], [9.41, 3.754, 6.119], [2.777, 0.6, 21.36], [5.519, 7.606, 19.072], [1.365, 5.857, 21.844], [1.164, 5.912, 19.713], [1.598, 9.427, 19.805], [7.986, 2.358, 23.324], [7.988, 9.354, 23.325], [5.769, 4.399, 18.474], [0.25, 0.608, 21.559], [5.501, 4.109, 21.56], [-0.072, 9.358, 23.371], [0.453, 4.074, 18.928], [9.281, 0.607, 22.951], [2.709, 6.738, 17.064], [1.82, 0.521, 17.957], [1.366, 9.357, 21.845], [0.978, 3.44, 12.811], [7.986, 5.859, 23.326], [4.385, 3.582, 16.404], [7.751, 0.386, 19.227], [8.579, 8.234, 14.834], [9.322, 9.515, 19.888], [9.554, 10.566, 17.726], [0.245, 7.912, 18.083], [3.292, 0.174, 19.271], [9.018, 1.876, 16.821], [8.029, 7.602, 21.367], [2.736, 9.355, 23.318], [8.029, 0.603, 21.368], [-0.073, 2.358, 23.372], [9.698, 9.065, 16.422], [6.468, 9.352, 19.713], [2.133, 7.516, 18.913], [5.502, 0.61, 21.559], [2.776, 4.104, 21.361], [0.248, 4.107, 21.556], [4.029, 7.607, 22.946], [9.305, 5.34, 18.551], [6.617, 9.358, 21.852], [1.364, 2.358, 21.844], [9.317, 0.523, 15.374], [5.175, 2.358, 23.373], [7.112, 0.914, 17.352], [1.206, 2.312, 19.769], [9.205, 1.952, 19.053], [4.029, 0.606, 22.945], [9.281, 4.107, 22.95], [0.232, 0.52, 19.279], [3.964, 6.365, 19.354], [0.251, 7.606, 21.558], [5.502, 7.609, 21.561], [4.021, 5.212, 17.673], [4.029, 4.107, 22.945], [5.176, 5.857, 23.373], [0.204, 2.979, 17.113], [7.462, 5.359, 17.674], [7.098, 6.41, 19.526], [6.616, 2.358, 21.851], [2.734, 2.355, 23.315], [2.736, 5.858, 23.316], [-0.071, 5.856, 23.371], [9.281, 7.606, 22.95], [4.17, 1.479, 18.097], [9.093, 7.558, 19.33], [2.778, 7.603, 21.36], [6.519, 1.987, 19.664], [5.637, 6.673, 17.274], [8.026, 4.106, 21.368], [6.616, 5.858, 21.853], [5.176, 9.36, 23.372], [5.889, 2.52, 17.822], [8.188, 8.046, 17.664], [3.222, 9.729, 10.242], [7.613, 3.414, 16.914], [4.88, 4.369, 14.336], [1.415, 10.12, 13.857], [6.329, 8.035, 15.617], [1.837, 6.999, 15.054], [2.182, 1.847, 14.603], [8.716, 10.091, 13.53], [7.966, 5.856, 15.766], [0.896, 8.828, 15.555], [3.891, 8.909, 18.702], [0.905, 7.37, 11.976], [6.752, 7.798, 12.097], [2.426, 2.344, 16.796]]}, "notes_on_the_results": {"known_limit": "Where our DFT code holds a lanthanide's 4f shell in the core, it uses pslibrary's PAW files with an added f projector. That projector was set by agreement with VASP, so a repeat in VASP isn't wholly independent. "}, "run_times": ["melt and quench of 2 cells with the learned potential PET-MAD, 64 runs (158 atoms): 2,491 to 6,196 s each on 4 vCPUs (AMD EPYC, Intel Xeon).", "r²SCAN relaxation in our DFT code, 127 runs (158 atoms): 100 to 1,220 s each on 16 vCPUs (AMD EPYC, Intel Xeon).", "HSE06 single point in our DFT code, 4 runs (158 atoms): 748 to 918 s each on 16 vCPUs (Intel Xeon)."]}